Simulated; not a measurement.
{"material": "amorphous Ga₀.₉Y₀.₁O₁.₅ on monolayer WSe₂", "family": "amorphous insulators on monolayer channels", "design": {"channel": "WSe2", "host": "Ga", "guest": "Y", "share": 0.1, "nitrogen": 0}, "what": "one periodic stack of amorphous Ga₀.₉Y₀.₁O₁.₅ and monolayer WSe₂, with two interfaces", "formula": "Ga52W12Y6H8O91Se24", "method": "A stack is periodic, with one perfect trigonal prismatic sheet of 12 formula units between the two faces of a film of the insulator. The film was melted and quenched alone by the learned potential PET-MAD, with every mass set to 25 u, and four hydrogens on each face, which extra anions balance (two H₂O in an oxide). Restraints kept it within 21 Å, the anions apart, and each hydrogen on an anion near its face. That potential, with D3's dispersion, laid the sheet on the film and set the stack's height. Then r²SCAN+rVV10 relaxed its atoms for up to about eight steps at Γ, and r²SCAN at one other k-point lined up the sheet and the film's middle by the potentials at their atoms. The insulator's edges are medians over 6 cells of the glass alone, which PET-MAD quenched and r²SCAN relaxed. They are from PBE0 with 1/ε∞ of exact exchange, in one snapshot of PET-MAD's zero-point and 300 K vibrations. The sheet is cut from the 2H crystal, as r²SCAN+rVV10 relaxes that. Its edges are the free sheet's in HSE06, each moved as spin–orbit coupling moves r²SCAN's. The code is our DFT code, but for the crystal, the spin–orbit shifts and the glass's ε∞, which are VASP's.", "check_against_measurements": {"summary": "This method failed its check, against 20 barriers for holes by photoemission on MoS₂ and WS₂ of one or more layers. A change of insulator was 1.31 eV off (root mean square), where 0.5 was allowed and predicting no change gives 1.28. The values were 1.0 eV off, and the worst, one each of TiO₂ and ZnO, 2.5 eV. Three changes of channel on silica were 0.95 eV off, against 0.57. Six conduction edges by internal photoemission were from 0.4 eV too low to 1.4 eV too high. These figures are from before hydrogen was tethered to the anions in the melt. The channel's gap, which the barrier for electrons subtracts, is unchecked, as are the density, the permittivity and the bonds.", "properties": {}}, "caveats": ["The barriers rest on the dipoles of the film's faces, which the potential and the assumed amount of hydrogen set, and the standard errors leave that out. The potential feels no long-range field, and nothing keeps a film unpolarised. So a stack's barriers are for the film's middle, between faces whose own can differ by 2 eV. An insulator that is grown on a sheet may meet it quite differently, and its screening of the sheet's gap isn't included.", "A stack has a gap if r²SCAN gives it over 0.3 eV at its one k-point. The others are averaged in, and the mean is unsound if they are the majority.", "By our own rule, a cell is partly crystallised if its cations' strongest Bragg peak is over half a perfect crystal's. Glassy ones have 0.15 to 0.4 of it, and some lie between.", "The hybrid's gaps of these glasses can miss those of real films by about 2 eV either way. Silica's is 9.9 eV against a measured 8.9 (Afanas'ev and Stesmans, 2000).", "The quick quench leaves defects in some films, such as molecules of water, or silicon with under four anions."], "this_stack": {"electron_barrier_ev": -0.115, "hole_barrier_ev": 3.237, "r2scan_gap_at_one_k_point_ev": 1.72}, "mean_of_all_stacks": {"electron_barrier_ev": -0.143, "hole_barrier_ev": 3.255, "percent_with_a_gap": 100.0}, "partly_crystallised": false, "strongest_bragg_peak_of_the_cations": 0.37, "closest_pair_across_without_hydrogen": {"atoms": "Se–O", "angstrom": 3.03}, "hydrogens_on_no_anion": 0, "quench_ps": 15.3, "structure_from_learned_potential": {"lattice_angstrom": [[11.424, 0.0, 0.0], [-5.712, 9.894, 0.0], [0.0, 0.0, 26.618]], "sites_fractional": [["W", 0.177, 0.6789, 0.0639], ["Se", 0.8444, 0.345, 0.001], ["Se", 0.8433, 0.3452, 0.1265], ["W", 0.3454, 0.0118, 0.0641], ["Se", 0.0109, 0.6772, 0.0007], ["Se", 0.0093, 0.6782, 0.1259], ["W", 0.1787, 0.1791, 0.0639], ["Se", 0.8439, 0.8445, 0.0005], ["Se", 0.8463, 0.8477, 0.1232], ["W", 0.3442, 0.5115, 0.0637], ["Se", 0.0118, 0.18, 0.0017], ["Se", 0.0101, 0.1777, 0.1261], ["W", 0.5104, 0.8448, 0.0632], ["Se", 0.1763, 0.5118, 0.0026], ["Se", 0.1774, 0.512, 0.1265], ["W", 0.5112, 0.3443, 0.064], ["Se", 0.1799, 0.0125, 0.0018], ["Se", 0.1771, 0.0111, 0.1262], ["W", 0.6766, 0.6774, 0.0628], ["Se", 0.3456, 0.3454, 0.0017], ["Se", 0.3445, 0.3453, 0.1264], ["W", 0.8438, 0.0132, 0.0626], ["Se", 0.5094, 0.6773, 0.0008], ["Se", 0.5115, 0.6788, 0.1256], ["W", 0.6773, 0.1785, 0.0636], ["Se", 0.3434, 0.8446, 0.0013], ["Se", 0.3447, 0.8448, 0.1262], ["W", 0.8433, 0.5111, 0.0633], ["Se", 0.511, 0.1783, 0.0011], ["Se", 0.5112, 0.1782, 0.1267], ["W", 0.0121, 0.8445, 0.0628], ["Se", 0.6767, 0.5106, 0.0008], ["Se", 0.6775, 0.5123, 0.1257], ["W", 0.01, 0.3452, 0.0643], ["Se", 0.6765, 0.0117, 0.0005], ["Se", 0.6776, 0.0114, 0.1256], ["O", 0.0934, 0.0081, 0.713], ["Ga", 0.329, 0.0707, 0.5931], ["O", 0.0775, 0.7955, 0.8323], ["O", 0.9623, 0.2598, 0.5357], ["Ga", 0.3675, 0.8214, 0.5348], ["O", 0.0433, 0.0312, 0.8978], ["O", 0.0351, 0.2616, 0.4237], ["O", 0.5221, 0.5136, 0.7473], ["O", 0.6178, 0.9108, 0.6481], ["Ga", 0.1331, 0.9977, 0.2986], ["Ga", 0.0204, 0.095, 0.7538], ["O", 0.8467, 0.2724, 0.7745], ["Ga", 0.6163, 0.1179, 0.5543], ["O", 0.1869, 0.7413, 0.5228], ["Ga", 0.0206, 0.9394, 0.5443], ["Ga", 0.4582, 0.1088, 0.2861], ["Ga", 0.4475, 0.5176, 0.4776], ["O", 0.2995, 0.6665, 0.9073], ["Ga", 0.5138, 0.5146, 0.82], ["Y", 0.6521, 0.3342, 0.4391], ["O", 0.6861, 0.7303, 0.3889], ["O", 0.362, 0.2258, 0.5623], ["Ga", 0.2595, 0.8063, 0.2816], ["Ga", 0.081, 0.7361, 0.5757], ["O", 0.3637, 0.0487, 0.6584], ["O", 0.2052, 0.4705, 0.6044], ["O", 0.185, 0.3576, 0.9127], ["O", 0.7113, 0.7547, 0.5712], ["O", 0.1866, 0.4059, 0.3407], ["O", 0.4706, 0.1332, 0.4137], ["O", 0.9819, 0.5288, 0.5805], ["O", 0.1192, 0.6227, 0.2911], ["O", 0.3565, 0.7578, 0.3302], ["O", 0.8351, 0.5828, 0.6568], ["O", 0.4373, 0.9952, 0.5717], ["Ga", 0.1555, 0.3379, 0.6663], ["O", 0.5729, 0.454, 0.4756], ["O", 0.7443, 0.3232, 0.6972], ["O", 0.3783, 0.8444, 0.83], ["Ga", 0.1967, 0.5757, 0.3456], ["O", 0.3449, 0.5103, 0.8191], ["O", 0.1097, 0.188, 0.6283], ["O", 0.1903, 0.9061, 0.4206], ["O", 0.6405, 0.432, 0.3682], ["Ga", 0.0619, 0.2054, 0.8833], ["O", 0.6322, 0.1628, 0.4879], ["O", 0.734, 0.2843, 0.5838], ["O", 0.3881, 0.9504, 0.2503], ["Ga", 0.2722, 0.0541, 0.7132], ["O", 0.7949, 0.2857, 0.3963], ["O", 0.6654, 0.808, 0.744], ["O", 0.0638, 0.3454, 0.2382], ["Ga", 0.193, 0.3705, 0.7906], ["O", 0.2592, 0.0446, 0.822], ["O", 0.5553, 0.1707, 0.8023], ["O", 0.709, 0.7017, 0.2173], ["Ga", 0.7685, 0.7753, 0.7912], ["Ga", 0.8723, 0.7778, 0.3841], ["Ga", 0.913, 0.3571, 0.8358], ["Y", 0.7375, 0.6469, 0.5095], ["Ga", 0.0162, 0.0876, 0.4365], ["Ga", 0.8605, 0.0733, 0.5291], ["O", 0.0031, 0.5801, 0.7488], ["O", 0.263, 0.4045, 0.4786], ["O", 0.0367, 0.4116, 0.6768], ["Ga", 0.9728, 0.0177, 0.6477], ["O", 0.6085, 0.9448, 0.4004], ["O", 0.2077, 0.1794, 0.4065], ["Ga", 0.76, 0.2083, 0.3352], ["O", 0.4113, 0.5014, 0.4034], ["O", 0.927, 0.9473, 0.8013], ["O", 0.5809, 0.5565, 0.3021], ["O", 0.5764, 0.701, 0.4836], ["O", 0.946, 0.7524, 0.5446], ["Ga", 0.6566, 0.4272, 0.2977], ["Ga", 0.6897, 0.731, 0.283], ["O", 0.9518, 0.6749, 0.3656], ["Ga", 0.1043, 0.5428, 0.628], ["Ga", 0.7522, 0.675, 0.6255], ["O", 0.8263, 0.9828, 0.4674], ["Ga", 0.8924, 0.3757, 0.5418], ["O", 0.8892, 0.4385, 0.4774], ["O", 0.3007, 0.0723, 0.3263], ["O", 0.5401, 0.3446, 0.6473], ["O", 0.8912, 0.0645, 0.7027], ["Ga", 0.4545, 0.3744, 0.7], ["Ga", 0.2298, 0.3538, 0.4091], ["O", 0.7981, 0.3606, 0.298], ["O", 0.0811, 0.088, 0.5017], ["Ga", 0.3975, 0.5755, 0.6193], ["Ga", 0.6612, 0.1924, 0.7499], ["Ga", 0.5677, 0.5465, 0.3719], ["Ga", 0.9741, 0.6655, 0.2997], ["Ga", 0.938, 0.6222, 0.8074], ["Ga", 0.6608, 0.8413, 0.4394], ["O", 0.4435, 0.8603, 0.4746], ["O", 0.8683, 0.8215, 0.3072], ["O", 0.3751, 0.2232, 0.7413], ["O", 0.1075, 0.8373, 0.275], ["Ga", 0.291, 0.076, 0.3991], ["Ga", 0.4245, 0.2118, 0.8097], ["Ga", 0.5031, 0.3921, 0.5826], ["O", 0.1577, 0.7246, 0.6392], ["O", 0.6842, 0.0022, 0.5513], ["O", 0.1325, 0.2802, 0.7325], ["Ga", 0.7077, 0.9636, 0.7074], ["O", 0.3427, 0.4152, 0.6641], ["O", 0.8954, 0.2124, 0.8794], ["O", 0.4211, 0.4866, 0.5605], ["Ga", 0.623, 0.842, 0.587], ["O", 0.9164, 0.9967, 0.5787], ["Ga", 0.7257, 0.4043, 0.6356], ["Ga", 0.0734, 0.9607, 0.8372], ["O", 0.1078, 0.1926, 0.8178], ["Ga", 0.9185, 0.4078, 0.7243], ["O", 0.5335, 0.2787, 0.2643], ["O", 0.6888, 0.5024, 0.5765], ["Y", 0.0674, 0.7107, 0.4455], ["O", 0.098, 0.4389, 0.826], ["O", 0.3834, 0.6702, 0.686], ["O", 0.8728, 0.4853, 0.8516], ["O", 0.9498, 0.9705, 0.3821], ["O", 0.888, 0.7359, 0.4499], ["Ga", 0.5256, 0.6575, 0.7127], ["O", 0.579, 0.6292, 0.6502], ["O", 0.153, 0.9395, 0.585], ["O", 0.8858, 0.1578, 0.32], ["O", 0.6546, 0.6728, 0.8397], ["O", 0.8185, 0.568, 0.2606], ["O", 0.8591, 0.6938, 0.7661], ["Ga", 0.5406, 0.8961, 0.3353], ["Ga", 0.9627, 0.3744, 0.427], ["O", 0.5842, 0.0752, 0.3211], ["Ga", 0.2421, 0.5111, 0.8757], ["O", 0.4584, 0.3523, 0.8473], ["O", 0.675, 0.8812, 0.3017], ["Y", 0.0022, 0.7508, 0.7008], ["O", 0.5887, 0.0185, 0.7271], ["O", 0.103, 0.5474, 0.4048], ["O", 0.0545, 0.0971, 0.287], ["Ga", 0.0666, 0.2695, 0.297], ["Y", 0.19, 0.2936, 0.5495], ["O", 0.8935, 0.8324, 0.6566], ["Ga", 0.2553, 0.8808, 0.8048], ["Ga", 0.5244, 0.0202, 0.4438], ["O", 0.2477, 0.8842, 0.7352], ["Ga", 0.8719, 0.9873, 0.3216], ["Y", 0.4071, 0.8726, 0.6698], ["O", 0.4299, 0.746, 0.5837], ["H", 0.8137, 0.3541, 0.2628], ["H", 0.7704, 0.7847, 0.2004], ["H", 0.0982, 0.4409, 0.2427], ["H", 0.7944, 0.6239, 0.2388], ["H", 0.8583, 0.2128, 0.9121], ["H", 0.092, 0.0278, 0.9274], ["H", 0.4663, 0.9142, 0.8188], ["H", 0.3411, 0.7398, 0.8827]]}, "structure_after_r2scan": {"lattice_angstrom": [[11.424, 0.0, 0.0], [-5.712, 9.894, 0.0], [0.0, 0.0, 26.618]], "sites_fractional": [["W", 0.1816, 0.6856, 0.066], ["Se", 0.8481, 0.3518, 0.0034], ["Se", 0.8479, 0.3521, 0.129], ["W", 0.3498, 0.0183, 0.0662], ["Se", 0.0148, 0.6846, 0.0028], ["Se", 0.0145, 0.685, 0.1289], ["W", 0.1821, 0.1861, 0.0662], ["Se", 0.8473, 0.8507, 0.0031], ["Se", 0.8493, 0.8535, 0.1272], ["W", 0.348, 0.518, 0.066], ["Se", 0.0149, 0.1854, 0.0035], ["Se", 0.0145, 0.1849, 0.1289], ["W", 0.514, 0.8509, 0.0655], ["Se", 0.1806, 0.5182, 0.004], ["Se", 0.1815, 0.5187, 0.129], ["W", 0.5148, 0.3511, 0.0664], ["Se", 0.1827, 0.0187, 0.0039], ["Se", 0.1821, 0.0184, 0.1286], ["W", 0.6805, 0.684, 0.0659], ["Se", 0.3494, 0.352, 0.0034], ["Se", 0.3482, 0.3518, 0.1292], ["W", 0.8481, 0.0191, 0.0655], ["Se", 0.514, 0.684, 0.0028], ["Se", 0.5145, 0.6851, 0.1286], ["W", 0.6811, 0.1852, 0.0662], ["Se", 0.3478, 0.8513, 0.0029], ["Se", 0.3486, 0.8513, 0.1289], ["W", 0.848, 0.5185, 0.0659], ["Se", 0.5153, 0.1854, 0.0033], ["Se", 0.5149, 0.1845, 0.1294], ["W", 0.0151, 0.851, 0.0657], ["Se", 0.6806, 0.5174, 0.0031], ["Se", 0.6816, 0.5181, 0.1288], ["W", 0.0146, 0.3517, 0.0664], ["Se", 0.6811, 0.019, 0.0029], ["Se", 0.681, 0.0177, 0.1285], ["O", 0.0893, 0.0025, 0.7114], ["Ga", 0.3176, 0.0581, 0.5866], ["O", 0.0708, 0.7942, 0.8275], ["O", 0.9616, 0.2516, 0.5358], ["Ga", 0.3501, 0.808, 0.5331], ["O", 0.0379, 0.0249, 0.896], ["O", 0.0431, 0.2744, 0.422], ["O", 0.5165, 0.5111, 0.7431], ["O", 0.6123, 0.9047, 0.6411], ["Ga", 0.1549, 0.0242, 0.3023], ["Ga", 0.0134, 0.089, 0.7502], ["O", 0.8407, 0.2662, 0.7723], ["Ga", 0.6111, 0.1033, 0.5563], ["O", 0.1661, 0.7114, 0.5244], ["Ga", 0.0084, 0.9164, 0.5318], ["Ga", 0.4741, 0.1203, 0.2852], ["Ga", 0.4434, 0.5327, 0.4793], ["O", 0.2904, 0.6615, 0.9048], ["Ga", 0.5071, 0.5127, 0.816], ["Y", 0.6583, 0.3299, 0.4449], ["O", 0.7183, 0.7254, 0.4092], ["O", 0.3582, 0.2181, 0.5581], ["Ga", 0.2605, 0.8165, 0.2865], ["Ga", 0.0628, 0.7164, 0.5761], ["O", 0.3445, 0.0365, 0.6525], ["O", 0.2014, 0.463, 0.6022], ["O", 0.1789, 0.3517, 0.9107], ["O", 0.7004, 0.7419, 0.5663], ["O", 0.1897, 0.4141, 0.3391], ["O", 0.4758, 0.1406, 0.4143], ["O", 0.9682, 0.5106, 0.5861], ["O", 0.1161, 0.6381, 0.2972], ["O", 0.3573, 0.7629, 0.3332], ["O", 0.8263, 0.5802, 0.6533], ["O", 0.43, 0.979, 0.5715], ["Ga", 0.154, 0.33, 0.6644], ["O", 0.5775, 0.4751, 0.4629], ["O", 0.7449, 0.3231, 0.6944], ["O", 0.3738, 0.8461, 0.8288], ["Ga", 0.1962, 0.5803, 0.3455], ["O", 0.3365, 0.5024, 0.8173], ["O", 0.1039, 0.1817, 0.6246], ["O", 0.1933, 0.924, 0.3998], ["O", 0.6525, 0.4195, 0.3733], ["Ga", 0.0541, 0.1981, 0.883], ["O", 0.6133, 0.1467, 0.4906], ["O", 0.7321, 0.2664, 0.5856], ["O", 0.3899, 0.9565, 0.2534], ["Ga", 0.2674, 0.0494, 0.7103], ["O", 0.7944, 0.2762, 0.4019], ["O", 0.6621, 0.8077, 0.7382], ["O", 0.0353, 0.3368, 0.2419], ["Ga", 0.1851, 0.3603, 0.7898], ["O", 0.2539, 0.0434, 0.8174], ["O", 0.548, 0.1591, 0.7979], ["O", 0.6977, 0.691, 0.2246], ["Ga", 0.762, 0.7734, 0.7867], ["Ga", 0.9066, 0.8033, 0.3978], ["Ga", 0.9054, 0.3501, 0.8344], ["Y", 0.7434, 0.6461, 0.5058], ["Ga", 0.0299, 0.1067, 0.4352], ["Ga", 0.8599, 0.0668, 0.5281], ["O", 0.998, 0.5772, 0.7464], ["O", 0.2608, 0.4139, 0.4786], ["O", 0.0423, 0.4092, 0.6786], ["Ga", 0.968, 0.0125, 0.6425], ["O", 0.5939, 0.9329, 0.4065], ["O", 0.2218, 0.2009, 0.4057], ["Ga", 0.7644, 0.2081, 0.3391], ["O", 0.4189, 0.5224, 0.4037], ["O", 0.9197, 0.9426, 0.7975], ["O", 0.5959, 0.5557, 0.3162], ["O", 0.5627, 0.7163, 0.4874], ["O", 0.9137, 0.7304, 0.5624], ["Ga", 0.6725, 0.431, 0.3032], ["Ga", 0.6907, 0.7231, 0.2909], ["O", 0.9567, 0.6813, 0.3769], ["Ga", 0.1059, 0.5379, 0.6291], ["Ga", 0.7631, 0.6851, 0.6206], ["O", 0.8334, 0.9904, 0.4647], ["Ga", 0.89, 0.3645, 0.5441], ["O", 0.8827, 0.4284, 0.481], ["O", 0.3281, 0.1191, 0.3225], ["O", 0.5429, 0.3435, 0.6431], ["O", 0.8883, 0.0644, 0.6976], ["Ga", 0.4562, 0.3719, 0.6961], ["Ga", 0.2395, 0.3735, 0.4077], ["O", 0.8184, 0.3673, 0.3049], ["O", 0.0863, 0.0898, 0.4988], ["Ga", 0.3939, 0.5664, 0.616], ["Ga", 0.6578, 0.1883, 0.7458], ["Ga", 0.5845, 0.5372, 0.3876], ["Ga", 0.9742, 0.6923, 0.3087], ["Ga", 0.9315, 0.6181, 0.8052], ["Ga", 0.6693, 0.8454, 0.4418], ["O", 0.3717, 0.8536, 0.4668], ["O", 0.8715, 0.8162, 0.313], ["O", 0.3787, 0.2192, 0.7365], ["O", 0.1174, 0.8579, 0.2838], ["Ga", 0.3078, 0.1031, 0.3944], ["Ga", 0.4218, 0.2074, 0.8058], ["Ga", 0.5017, 0.3832, 0.5787], ["O", 0.1525, 0.7186, 0.638], ["O", 0.678, 0.9889, 0.5451], ["O", 0.1354, 0.2725, 0.7305], ["Ga", 0.7042, 0.9616, 0.7004], ["O", 0.3403, 0.4038, 0.6587], ["O", 0.8886, 0.2055, 0.8766], ["O", 0.4229, 0.4819, 0.5566], ["Ga", 0.6102, 0.8276, 0.5804], ["O", 0.9155, 0.9815, 0.5729], ["Ga", 0.728, 0.4017, 0.6312], ["Ga", 0.0688, 0.9615, 0.8339], ["O", 0.0974, 0.1834, 0.8166], ["Ga", 0.9169, 0.4038, 0.7232], ["O", 0.5637, 0.29, 0.2634], ["O", 0.6817, 0.4737, 0.5627], ["Y", 0.1278, 0.7459, 0.4419], ["O", 0.0894, 0.4303, 0.8238], ["O", 0.3806, 0.6645, 0.6799], ["O", 0.8645, 0.4789, 0.8482], ["O", 0.9668, 0.9836, 0.3835], ["O", 0.9518, 0.7923, 0.4678], ["Ga", 0.5255, 0.6556, 0.707], ["O", 0.5786, 0.6238, 0.6452], ["O", 0.1504, 0.9236, 0.5694], ["O", 0.8866, 0.153, 0.3252], ["O", 0.6452, 0.6732, 0.8348], ["O", 0.8291, 0.5758, 0.2674], ["O", 0.849, 0.686, 0.7636], ["Ga", 0.5416, 0.8963, 0.3388], ["Ga", 0.9654, 0.3812, 0.4291], ["O", 0.5889, 0.0753, 0.3239], ["Ga", 0.2338, 0.5053, 0.8741], ["O", 0.4599, 0.3509, 0.8421], ["O", 0.6784, 0.8734, 0.3122], ["Y", 0.9958, 0.747, 0.7001], ["O", 0.5853, 0.0183, 0.7188], ["O", 0.1111, 0.5529, 0.4072], ["O", 0.0583, 0.1038, 0.2886], ["Ga", 0.0617, 0.2711, 0.2993], ["Y", 0.1887, 0.2866, 0.5465], ["O", 0.8867, 0.8329, 0.6583], ["Ga", 0.2498, 0.8785, 0.8018], ["Ga", 0.509, 0.013, 0.4442], ["O", 0.2457, 0.8808, 0.7322], ["Ga", 0.8793, 0.9858, 0.3237], ["Y", 0.4007, 0.8682, 0.6656], ["O", 0.419, 0.7342, 0.5784], ["H", 0.8534, 0.371, 0.2714], ["H", 0.75, 0.771, 0.2045], ["H", 0.096, 0.432, 0.2366], ["H", 0.7977, 0.6214, 0.2434], ["H", 0.8243, 0.1723, 0.9039], ["H", 0.0816, 0.0167, 0.9262], ["H", 0.4616, 0.9241, 0.8224], ["H", 0.3332, 0.7359, 0.8807]]}, "definitions": "The barrier for holes is the channel's valence edge less the insulator's, and that for electrons is the insulator's conduction edge less the channel's. By our own rule, the glass's valence edge passes over one filled level for every 20 anions, which in oxides usually puts it 0.2 to 0.7 eV under the highest, and with nitrogen can put it further. Its conduction edge passes over up to as many empty levels that are spread over fewer than ten atoms.", "run_times": ["r²SCAN and HSE06 on the channel in our DFT code, 2 runs (3 to 12 atoms): 24 to 45 s each on 16 vCPUs (AMD EPYC, Intel Xeon).", "melt, quench and vibrations of the glass with PET-MAD, 6 runs (120 atoms): 2,027 to 2,249 s each on 4 vCPUs (AMD EPYC).", "r²SCAN relaxation of the glass in our DFT code, 6 runs (120 atoms): 120 to 262 s each on 16 vCPUs (AMD EPYC).", "levels of the glass in our DFT code, once with HSE06 and twice with dielectric-dependent PBE0, 6 runs (120 atoms): 415 to 576 s each on 16 vCPUs (AMD EPYC, Intel Xeon).", "melt and quench of the film with PET-MAD, 16 runs (157 atoms): 1,183 to 3,235 s each on 4 vCPUs (AMD EPYC, Intel Xeon).", "relaxation of the sheet on the film with PET-MAD and D3, 16 runs (193 atoms): 450 to 908 s each on 4 vCPUs (AMD EPYC).", "r²SCAN+rVV10 relaxation of the stack in our DFT code, 16 runs (193 atoms): 82 to 272 s each on 16 vCPUs (AMD EPYC, Intel Xeon)."]}